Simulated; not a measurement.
{"formula": "SnSO4", "space_group": "Pnma", "property": "dielectric response", "method": {"name": "r²SCAN perturbation theory for the field, and r²SCAN+rVV10 finite displacements for the vibrations, at 0 K", "program": "dft", "known_error": "In our tests against measurements, in r²SCAN, electronic permittivities of main-group and closed-shell compounds were typically 4% too high (65 crystals), and static ones under 20 were 4% off (85, mostly measured at room temperature)."}, "notes": ["The indices and the reflectance, at normal incidence, hold well below the gap and above the vibrations, and the polarisability is by Clausius and Mossotti's relation. A single permittivity is a mean over directions, and the single index and the reflectance follow from the mean electronic permittivity. The principal indices are listed lowest first, and the birefringence is their spread.", "Tensors have x along a and y in the plane of a and b, and a Born tensor is that of the atom at its site's listed position, with a row for each direction of the field. An element's sites are numbered in the structure's order.", "The listed frequencies are harmonic, at Γ and transverse, with each degenerate set given once. Stability away from Γ wasn't calculated.", "The values leave out spin–orbit coupling.", "The remaining notes are on the crystal's structure and ground state.", "The gap in r²SCAN+rVV10 is typically 20 to 30% too narrow, by our tests."], "structure": {"cell": {"a": 8.75, "b": 5.339, "c": 7.093}, "sites": [["Sn", "4c", 0.2153, 0.25, 0.2167], ["S", "4c", 0.0775, 0.25, 0.6767], ["O", "4c", 0.2014, 0.25, 0.5317], ["O", "4c", 0.4244, 0.25, 0.9037], ["O", "8d", 0.1002, 0.0229, 0.7964]], "relaxed_in": "r²SCAN+rVV10", "starting_structure": "a measured one from the Crystallography Open Database"}, "values": {"static_permittivity": 14.9, "electronic_permittivity": 3.4, "ionic_permittivity": 11.5, "refractive_index": 1.84, "principal_refractive_indices": [1.814, 1.832, 1.883], "birefringence": 0.069, "reflectance_below_the_gap": 0.088, "electronic_polarisability_Å3_per_formula_unit": 8.78, "static_permittivity_tensor": [[11.1, 0, 0], [0, 19.2, 0], [0, 0, 14.5]], "electronic_permittivity_tensor": [[3.36, 0, 0], [0, 3.54, 0], [0, 0, 3.29]], "born_charges_e": [{"site": "Sn", "mean": 3.25, "tensor": [[3.26, 0, -0.34], [0, 3.28, 0], [-0.44, 0, 3.21]]}, {"site": "S", "mean": 4.05, "tensor": [[3.82, 0, 0.59], [0, 4.73, 0], [-0.47, 0, 3.61]]}, {"site": "O1", "mean": -1.86, "tensor": [[-1.46, 0, 0.91], [0, -1.26, 0], [0.84, 0, -2.87]]}, {"site": "O2", "mean": -1.61, "tensor": [[-2.3, 0, 0.68], [0, -1.31, 0], [0.45, 0, -1.24]]}, {"site": "O3", "mean": -1.91, "tensor": [[-1.66, 0.58, -0.11], [0.74, -2.72, 0.49], [-0.05, 0.63, -1.36]]}], "infrared_active_frequencies_cm-1": [75, 78, 79, 103, 113, 155, 158, 159, 218, 225, 271, 421, 453, 466, 574, 575, 576, 643, 655, 973, 980, 1015, 1025, 1059, 1172, 1241], "permittivity_that_each_adds": [0.82, 3.5, 2.66, 0.06, 0.1, 0.89, 0.86, 0.61, 0.51, 0.44, 0.12, 0.02, 0.0, 0.07, 0.07, 0.01, 0.05, 0.06, 0.0, 0.02, 0.01, 0.21, 0.28, 0.01, 0.13, 0.0], "other_optical_frequencies_cm-1": [36, 42, 50, 58, 60, 89, 104, 107, 109, 112, 115, 135, 141, 156, 163, 169, 169, 213, 220, 230, 235, 270, 422, 429, 445, 451, 460, 574, 583, 587, 587, 588, 632, 661, 979, 984, 1019, 1026, 1030, 1044, 1048, 1172, 1189], "highest_polar_longitudinal_frequency_cm-1": 1245}, "ground_state": {"method": "r²SCAN+rVV10", "program": "dft", "energy_above_hull_meV_per_atom": 54, "magnetic_order": "none"}, "notes_on_the_results": {"notes": ["Light that passes straight through the layers has indices of 1.814 and 1.883, which differ by 0.069.", "For a field straight across the layers the static permittivity is 11.1. Of the 11.5 that the ions add to the mean permittivity, 3.50 comes from the vibration at 78 cm⁻¹ (kinetic energy 69% O and 24% Sn) and 2.66 from that at 79 cm⁻¹ (60% O, 29% Sn and 10% S). The lowest vibration that adds 0.1 or more is at 75 cm⁻¹ (76% Sn and 21% O), and adds 0.82. The polar vibrations' mean frequency, weighted by what each adds and taken over inverse squares, is 95 cm⁻¹.", "The lowest optical vibration's kinetic energy is 80% Sn and 14% O, and the highest one's 55% O and 45% S.", "The structure's symmetry forbids piezoelectricity."]}, "run_times": {"this_property": ["r²SCAN+rVV10 finite-difference Γ-point phonons with their ground state (24 atoms, 36 k-points): 64 s on 16 vCPUs (AMD EPYC).", "r²SCAN DFPT permittivity and Born charges with their ground state (24 atoms, 36 k-points, further k-points of its own for the field's response): 17 s on 16 vCPUs (AMD EPYC).", "Together these used 22 vCPU-minutes."]}}